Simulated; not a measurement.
{"formula": "Ti5Sn2As2", "space_group": "Cmce", "property": "orbital make-up of the electronic states", "method": {"name": "r²SCAN, with Löwdin's projections of the states", "program": "our DFT code", "known_error": "In our tests on 61 crystals, our DFT code and VASP agreed within 0.05 eV on a centre and 1 point on a share nine times in ten, but another choice of orbitals often changes a share by 10 to 60% of itself, and typically moves a centre by 0.1 eV, or by 0.3 for an early metal's d and 0.7 for a metal's p."}, "notes": ["Our DFT code projects the states on free atoms' orbitals, made orthogonal by Löwdin's method, and our own script averages over energy, so counts and shares are approximate.", "A shell's centre is the mean energy of the middle 80% of its filled states, over all its element's atoms, and its marks are the means around their 10% and 90% points. Its count includes its share of the bonds, so a formally empty shell has one too.", "Energies are from the Fermi level, and states are counted down to −17 eV. A shell may have gaps between its marks, so its centre is a mean and needn't be a level. Weight in a distant band can pull a mark far out, and the centre too.", "Densities of states are of both spins, and are converged to about 5%, except beside narrow peaks and in dips. Those at the Fermi level are averaged over about 0.1 eV, so beside a steep edge they take in its tail.", "The rest of the states lies in shells that aren't named, such as most elements' outer s, or in no orbital, as between the atoms. Most metals' empty p shells aren't projected on, so their neighbours' counts and shares take in part of that weight.", "These states are calculated without spin–orbit coupling, which would split Sn 5p.", "The remaining notes are on the crystal's structure and ground state.", "r²SCAN puts grey tin, the reference for Sn, about 0.1 eV per atom too far below white tin, the metal (against the real difference in Mehl et al., arXiv:2010.07168). So a metal's formation energy can be about 0.1 eV too high for each Sn atom, as our fit to measured intermetallics also finds, with a wide scatter. That changes its energy above the hull only where elemental Sn is a competing phase."], "structure": {"cell": {"a": 13.438, "b": 7.033, "c": 6.916}, "sites": [["Ti", "4a", 0, 0, 0], ["Ti", "16g", 0.1189, 0.1533, 0.3394], ["Sn", "8d", 0.2101, 0, 0], ["As", "8f", 0, 0.1422, 0.6405]], "relaxed_in": "r²SCAN", "starting_structure": "a calculated one from the Alexandria database"}, "values": {"filled_shells": {"Ti 3d": {"electrons_per_atom": 3.0, "centre_eV": -1.79, "lower_mark_eV": -5.3, "upper_mark_eV": -0.3}, "Sn 5s": {"electrons_per_atom": 1.4, "centre_eV": -7.83, "lower_mark_eV": -9.0, "upper_mark_eV": -4.9}, "Sn 5p": {"electrons_per_atom": 3.1, "centre_eV": -2.66, "lower_mark_eV": -5.4, "upper_mark_eV": -1.1}, "As 4s": {"electrons_per_atom": 1.5, "centre_eV": -12.24, "lower_mark_eV": -13.3, "upper_mark_eV": -9.5}, "As 4p": {"electrons_per_atom": 3.8, "centre_eV": -4.4, "lower_mark_eV": -6.2, "upper_mark_eV": -2.4}}, "states_at_the_fermi_level_per_eV_per_atom": 0.41, "mean_states_per_eV_per_atom_in_ranges_from_the_fermi_level": {"−1.5 to 0 eV": 0.72, "−0.3 to 0 eV": 0.64, "0 to 0.3 eV": 0.57, "0 to 1.5 eV": 0.99}, "shares_at_the_fermi_level_percent": {"Ti 3d": 84, "Sn 5p": 6, "As 4p": 2, "Sn 5s": 1, "the rest": 6}, "states_at_the_fermi_level_per_eV_per_atom_of_its_element": {"Ti 3d": 0.62, "Sn 5s": 0.011, "Sn 5p": 0.12, "As 4s": 0.008, "As 4p": 0.045}}, "ground_state": {"method": "r²SCAN", "program": "our DFT code", "energy_above_hull_meV_per_atom": 80, "magnetic_order": "none"}, "notes_on_the_results": {"notes": ["Within 1.5 eV of the Fermi level the density of states, per eV and atom and averaged over about 0.1 eV, is highest (1.34) at +1.10 eV. Within 1.5 eV of the Fermi level it is lowest (0.41) at the Fermi level."]}, "run_times": {"this_property": ["Our DFT code, r²SCAN single point with density of states (18 atoms, 180 k-points, 1,210-point k-mesh for the density of states): 2.2 min on 16 vCPUs (Intel Xeon)."]}}